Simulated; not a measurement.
{"formula": "TlOBr", "space_group": "Pmmn", "property": "electric field gradients and quadrupole couplings", "method": {"name": "r²SCAN+rVV10", "program": "dft", "known_error": "In our tests on 74 crystals, 83 quadrupole couplings of various elements lay typically 10% from the measured ones, and within 25% four times in five, though small ones can be far off."}, "notes": ["The gradients are for atoms at rest. Vzz is the tensor's principal value of largest size. A coupling is the size of eQVzz/h, for the isotope's tabulated quadrupole moment Q (Stone, IAEA, INDC(NDS)-0833, 2021).", "Spin–orbit coupling is left out, which can move the gradients at and beside Tl. In our tests it moved some heavy elements' by next to nothing, and Bi's in Bi₂Se₃ by over half.", "We haven't compared a gradient at Tl with measurement, so the known error doesn't cover it."], "caution": "The crystal's structure or ground state is in some doubt; see the notes after the results.", "values": {"sites": {"Tl": {"Vzz_1e21_V_per_m2": -11.8, "asymmetry": 0.63}, "Br": {"Vzz_1e21_V_per_m2": -29.1, "asymmetry": 0.0, "Vzz_axis": "along b", "isotope": "79Br", "quadrupole_coupling_size_MHz": 217, "highest_NQR_line_MHz": 108}, "O": {"Vzz_1e21_V_per_m2": 4.96, "asymmetry": 0.11, "isotope": "17O", "quadrupole_coupling_size_MHz": 3.07, "highest_NQR_line_MHz": 0.92}}}, "structure": {"origin_choice": 2, "cell": {"a": 3.779, "b": 4.164, "c": 8.723}, "sites": [["Tl", "2a", 0.25, 0.25, 0.1227], ["Br", "2b", 0.25, 0.75, 0.6496], ["O", "2b", 0.25, 0.75, 0.0372]], "relaxed_in": "r²SCAN+rVV10", "starting_structure": "a calculated one, made by putting other elements into a structure from the Materials Project or the Crystallography Open Database and relaxing it with the learned potential PET-OMat"}, "ground_state": {"method": "r²SCAN+rVV10", "program": "dft", "energy_above_hull_meV_per_atom": 0, "magnetic_order": "none"}, "notes_on_the_results": {"notes": ["By Löwdin's projections, Br's p orbital along the axis of Vzz holds 1.93 electrons, and the two across it 1.66 each on average. These counts move charge from anions to cations, so they compare only between sites with like neighbours, and to about 0.03 electron. In our tests such counts followed large changes of a gradient, but not always those of about 10%.", "The remaining notes are on the crystal's structure and ground state.", "Learned potentials relaxed some other structures of this formula and put them higher, and DFT didn't calculate them, so one may still be lower.", "At its size, the gap in r²SCAN+rVV10 is typically 20 to 40% too narrow, by our tests, and can be under half the real one."]}, "run_times": {"this_property": ["r²SCAN+rVV10 single point with electric field gradients (6 atoms, 252 k-points): 9 s on 4 vCPUs (AMD EPYC).", "r²SCAN+rVV10 single point (6 atoms, 252 k-points): 9 s on 4 vCPUs (AMD EPYC).", "Together these used 72 vCPU-seconds."]}}